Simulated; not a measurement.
{"formula": "CsCuIrBr6", "space_group": "C2", "property": "band gap", "method": {"name": "HSE06, without phonons or spin–orbit coupling, but for the values that name the coupling", "program": "dft", "known_error": "In our tests on 44 magnetic insulators of 3d metals, HSE06 missed the measured gap, mostly an edge of absorption, by 0.7 eV on average, and was usually too wide."}, "notes": ["The least direct gap is taken within one spin.", "HSE06's band edges were sought on its k-mesh, at points where the ground state's bands lie at or near their edges, and where its own levels pointed to a narrower gap. So a place that symmetry doesn't fix is usually taken from those bands, and is only rough.", "That is with the moments along c, and is only an estimate, since a magnet's band edges may be other states in the two methods.", "Coordinates of k are in the reciprocal axes of the conventional cell.", "The remaining notes are on the crystal's structure and ground state.", "r²SCAN binds monovalent Cu in halides too weakly against divalent Cu and the metal, by 0.3 to 0.5 eV for each Cu atom in our tests against measurement. So it makes the real CuCl, CuBr and CuI unstable, and halides with less Cu too stable.", "r²SCAN+rVV10 can choose the wrong magnetic order, or give one to a crystal that really has none."], "caution": "The crystal's structure or ground state is in some doubt; see the notes after the results.", "structure": {"cell": {"a": 6.448, "b": 11.401, "c": 8.178, "beta": 90.3}, "sites": [["Cs", "2a", 0, 0, 0], ["Cu", "2b", 0, 0.6589, 0.5], ["Ir", "2b", 0, 0.3207, 0.5], ["Br", "4c", 0.1479, 0.4778, 0.3292], ["Br", "4c", 0.1828, 0.168, 0.3369], ["Br", "4c", 0.1933, 0.8105, 0.3124]], "relaxed_in": "r²SCAN+rVV10", "starting_structure": "a calculated one from the Alexandria database"}, "values": {"band_gap_eV": 1.41, "gap_type": "indirect", "valence_top_at": "zone-boundary point k = (0, 1, 0)", "conduction_bottom_at": "near k = (0.38, 0, 0.41)", "least_direct_gap_eV": 1.46, "least_direct_gap_at": "near k = (0.44, 0, 0.4)", "band_gap_with_spin_orbit_eV": 1.32, "sizes_of_the_largest_moments_within_atomic_spheres_μB": {"Cu": 0.6}}, "ground_state": {"method": "r²SCAN+rVV10", "program": "dft", "energy_above_hull_meV_per_atom": 75, "band_gap_eV": 0.3, "band_gap_with_spin_orbit_eV": 0.2, "magnetic_order": "ferromagnetic", "kind_of_order_is_decided_in_this_method": false}, "notes_on_the_results": {"notes": ["Both edges belong to the minority spin.", "The gap with spin–orbit coupling is HSE06's, less the 0.09 eV that the coupling takes from the gap in r²SCAN+rVV10 on this structure.", "The coupling changes the ground state's gap by at most a third, and on average narrows its direct gaps by under a third of the least one, so the bands are taken not to be inverted by it.", "The remaining notes are on the crystal's structure and ground state.", "The crystal's relaxation began in space group P312 with 9 atoms in the primitive cell, and didn't keep that symmetry.", "The magnetic order is undecided, since the lowest states are too close to rank with confidence."]}, "run_times": {"this_property": ["HSE06 single point with band energies, 2 runs (9 atoms, 24 k-points, spin-polarised): 67 s (bands at 5 k-points) and 79 s (bands at 14 k-points) on 16 vCPUs (Intel Xeon)."]}}